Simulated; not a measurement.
{"series": "Rh(CH2CHCH2)(CO)2* → Rh(CO)2* + CH2CHCH2*, on the clean faces of conductors", "what_changes": "the face", "about": "These values are gathered from the members' own records, and the series may have further members that aren't given here. A pair of members is compared in the methods that have both. The methods disagree on it if two put it in opposite orders, each by more than any stated margin, and it's otherwise too close to tell if one is within that margin. Signs are counted likewise. A percentage is null where the mean size is within the margin. Agreement between methods doesn't show that they're right.", "quantities": [{"quantity": "the reaction's energy, in eV", "methods_and_checks": ["Plane-wave PAW DFT. rev-vdW-DF2 made the structures and vibrations, from starts that learned potentials proposed, and r²SCAN+rVV10, optB88-vdW and RPBE are single points on those structures. optB88-vdW is close kin to rev-vdW-DF2, so their agreement shows little, and RPBE has no dispersion, so it binds large fragments too weakly. A star marks what is adsorbed. Each fragment is alone in its cell on a clean face, where a film that grows is crowded and rough. Energies are electronic, with no zero-point energy unless they say so. Against 9 binding energies of H, O and small molecules on Ru, Rh and Ir, derived from measurements, the mean absolute error was 0.33 eV (29% of the mean size) in rev-vdW-DF2, 0.49 (43%) in r²SCAN+rVV10, 0.33 (29%) in optB88-vdW and 0.29 (25%) in RPBE. In rev-vdW-DF2, all of them were too strong. RPBE's error is mostly that of NH₃ and two alkanes, which it binds too weakly or not at all. In rev-vdW-DF2, 7 differences between them of over 0.2 eV (0.61 on average) were 25% off, and 100% had the right sign. So rev-vdW-DF2 missed our pass mark (0.2 eV and 25%, with differences under 50% off and 85% right in sign). Trends between faces are barely tested. No measured case had a halogen, a precursor or a large ligand, or was on Mo or a compound. In all 26 whole reactions that were checked against tabulated enthalpies (of metal halides, carbonyls and RuO₄), all four methods put the way from the gaseous precursor to the film too far uphill, by a mean 1.6 to 1.9 eV a molecule (47% to 57% of the mean size). Their spread doesn't show this error, and how it's shared among the steps is unknown."], "members": [{"member": "MnP-type RhSi(011)", "rev-vdW-DF2": -0.45, "r²SCAN+rVV10": -0.45, "optB88-vdW": -0.54, "RPBE": -0.83}, {"member": "Rh(100)", "rev-vdW-DF2": -0.37, "r²SCAN+rVV10": -0.38, "optB88-vdW": -0.44, "RPBE": -0.48}, {"member": "Rh(111)", "note": "Rh(CO)2* has a ligand that touches its Rh only by another atom than the usual C, which is 2.59 Å away.", "rev-vdW-DF2": -0.18, "r²SCAN+rVV10": -0.3, "optB88-vdW": -0.08, "RPBE": 0.23}, {"member": "Rh(211)", "rev-vdW-DF2": -0.41, "r²SCAN+rVV10": -0.42, "optB88-vdW": -0.42, "RPBE": -0.59}, {"member": "RhAl(110)", "rev-vdW-DF2": -0.3, "r²SCAN+rVV10": -0.29, "optB88-vdW": -0.26, "RPBE": -0.15}], "agreement": {"margin": 0.05, "all methods but RPBE": {"on_each_member's_sign": {"agree": 5, "disagree": 0}, "on_each_pair's_order": {"agree": 7, "disagree": 0, "too_close_to_tell": 3}}, "all methods": {"on_each_member's_sign": {"agree": 4, "disagree": 1}, "on_each_pair's_order": {"agree": 7, "disagree": 0, "too_close_to_tell": 3}}, "r²SCAN+rVV10 against rev-vdW-DF2": {"on_each_member's_sign": {"agree": 5, "disagree": 0}, "on_each_pair's_order": {"agree": 7, "disagree": 0, "too_close_to_tell": 3}, "mean_difference": -0.026, "mean_absolute_difference_as_percent_of_the_mean_size": 8.8, "mean_absolute_difference_in_changes_between_members_as_percent_of_their_mean_size": 41.5}, "optB88-vdW against rev-vdW-DF2": {"on_each_member's_sign": {"agree": 5, "disagree": 0}, "on_each_pair's_order": {"agree": 8, "disagree": 0, "too_close_to_tell": 2}, "mean_difference": -0.006, "mean_absolute_difference_as_percent_of_the_mean_size": 18.1, "mean_absolute_difference_in_changes_between_members_as_percent_of_their_mean_size": 75.4}, "RPBE against rev-vdW-DF2": {"on_each_member's_sign": {"agree": 4, "disagree": 1}, "on_each_pair's_order": {"agree": 8, "disagree": 0, "too_close_to_tell": 2}, "mean_difference": -0.022, "mean_absolute_difference_as_percent_of_the_mean_size": 71.9, "mean_absolute_difference_in_changes_between_members_as_percent_of_their_mean_size": 293.8}}}, {"quantity": "the barrier, as the rise from the reactants to the highest of them, the top and the products, in eV", "methods_and_checks": ["Plane-wave PAW DFT. rev-vdW-DF2 made the structures and vibrations, from starts that learned potentials proposed, and r²SCAN+rVV10, optB88-vdW and RPBE are single points on those structures. optB88-vdW is close kin to rev-vdW-DF2, so their agreement shows little, and RPBE has no dispersion, so it binds large fragments too weakly. A star marks what is adsorbed. Each fragment is alone in its cell on a clean face, where a film that grows is crowded and rough. Energies are electronic, with no zero-point energy unless they say so. Against 15 barriers of small molecules on Ru, Rh, Ir and NiAl, derived from measurements (three are those of functionals that match molecular beams, one of them RPBE), the mean absolute error was 0.41 eV (46% of the mean size) in rev-vdW-DF2, 0.50 (55%) in r²SCAN+rVV10, 0.35 (39%) in optB88-vdW and 0.16 (18%) in RPBE. On average rev-vdW-DF2 put the 7 from the gas 0.56 eV (77%) too low, the 5 splittings on the surface 0.29 eV (31%) too low and the 3 recombinations 0.28 eV (22%) too high. In rev-vdW-DF2, 29 differences between them of over 0.2 eV (0.87 on average) were 58% off, and 86% had the right sign. So rev-vdW-DF2 missed our pass mark (0.2 eV and 25%, with differences under 50% off and 85% right in sign). RPBE met it. Trends between faces are barely tested. No measured case had a halogen, a precursor or a large ligand, or was on Mo or a silicide. In all 26 whole reactions that were checked against tabulated enthalpies (of metal halides, carbonyls and RuO₄), all four methods put the way from the gaseous precursor to the film too far uphill, by a mean 1.6 to 1.9 eV a molecule (47% to 57% of the mean size). Their spread doesn't show this error, and how it's shared among the steps is unknown."], "members": [{"member": "MnP-type RhSi(011)", "rev-vdW-DF2": 0.15, "r²SCAN+rVV10": 0.16, "optB88-vdW": 0.06, "RPBE": 0.0}, {"member": "Rh(100)", "note": "On PET-MAD the molecule broke as it landed in 22 of 112 tries, so it probably also has a faster way to split than this one.", "rev-vdW-DF2": 0.24, "r²SCAN+rVV10": 0.31, "optB88-vdW": 0.16, "RPBE": 0.14}, {"member": "Rh(111)", "note": "Rh(CO)2* has a ligand that touches its Rh only by another atom than the usual C, which is 2.59 Å away.", "rev-vdW-DF2": 0.53, "r²SCAN+rVV10": 0.5, "optB88-vdW": 0.61, "RPBE": 0.93}, {"member": "Rh(211)", "note": "The Rh–C distance is already 2.75 Å in the minimum before this saddle, which is past what counts as a bond. ", "rev-vdW-DF2": 0.04, "r²SCAN+rVV10": 0.09, "optB88-vdW": 0.0, "RPBE": 0.0}, {"member": "RhAl(110)", "rev-vdW-DF2": 0.53, "r²SCAN+rVV10": 0.51, "optB88-vdW": 0.51, "RPBE": 0.77}], "agreement": {"margin": 0.05, "all methods but RPBE": {"on_each_member's_sign": {"agree": 4, "disagree": 0, "too_close_to_tell": 1}, "on_each_pair's_order": {"agree": 9, "disagree": 0, "too_close_to_tell": 1}}, "all methods": {"on_each_member's_sign": {"agree": 3, "disagree": 0, "too_close_to_tell": 2}, "on_each_pair's_order": {"agree": 8, "disagree": 0, "too_close_to_tell": 2}}, "r²SCAN+rVV10 against rev-vdW-DF2": {"on_each_member's_sign": {"agree": 4, "disagree": 0, "too_close_to_tell": 1}, "on_each_pair's_order": {"agree": 9, "disagree": 0, "too_close_to_tell": 1}, "mean_difference": 0.016, "mean_absolute_difference_as_percent_of_the_mean_size": 12.1, "mean_absolute_difference_in_changes_between_members_as_percent_of_their_mean_size": 19.9}, "optB88-vdW against rev-vdW-DF2": {"on_each_member's_sign": {"agree": 4, "disagree": 0, "too_close_to_tell": 1}, "on_each_pair's_order": {"agree": 9, "disagree": 0, "too_close_to_tell": 1}, "mean_difference": -0.03, "mean_absolute_difference_as_percent_of_the_mean_size": 20.8, "mean_absolute_difference_in_changes_between_members_as_percent_of_their_mean_size": 29.4}, "RPBE against rev-vdW-DF2": {"on_each_member's_sign": {"agree": 3, "disagree": 0, "too_close_to_tell": 2}, "on_each_pair's_order": {"agree": 8, "disagree": 0, "too_close_to_tell": 2}, "mean_difference": 0.07, "mean_absolute_difference_as_percent_of_the_mean_size": 62.4, "mean_absolute_difference_in_changes_between_members_as_percent_of_their_mean_size": 105.9}}}]}